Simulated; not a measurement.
{"series": "Ions by the loss of SMe from M(OMe)3(SMe), in the gas", "what_changes": "the central atom, M", "about": "These values are gathered from the members' own records, and the series may have further members that aren't given here. A pair of members is compared in the methods that have both. The methods disagree on it if two put it in opposite orders, each by more than any stated margin, and it's otherwise too close to tell if one is within that margin. Signs are counted likewise. A percentage is null where the mean size is within the margin. Agreement between methods doesn't show that they're right.", "quantities": [{"quantity": "the threshold at 0 K of dissociative attachment, with the electron on what is lost, in eV", "methods_and_checks": ["A threshold is the least energy that an electron has to bring for the parts at rest, with no barrier or resonance calculated, and a negative one means that the step gives out energy. Single points in PySCF, in a triple-zeta basis with diffuse functions (quadruple zeta for CCSD(T)), on ωB97X-D3(BJ) structures, with a shared spin–orbit shift and, unless the value is vertical, zero-point energy. A member may never have been made. Each ion has the lowest form that any start reached. Other isomers weren't searched for, and may lie lower. Thresholds of attachment aren't checked against measurements."], "members": [{"member": "e⁻ + Ti(OMe)3(SMe) → Ti(OMe)3 + SMe⁻", "ωB97M-V": 0.91, "PBE0-D3(BJ)": 1.13, "r²SCAN-D4": 1.35, "B2GP-PLYP-D3(BJ)": 1.31}, {"member": "e⁻ + Zr(OMe)3(SMe) → Zr(OMe)3 + SMe⁻", "ωB97M-V": 1.83, "PBE0-D3(BJ)": 1.87, "r²SCAN-D4": 1.85, "B2GP-PLYP-D3(BJ)": 1.99}, {"member": "e⁻ + Hf(OMe)3(SMe) → Hf(OMe)3 + SMe⁻", "ωB97M-V": 2.1, "PBE0-D3(BJ)": 2.09, "r²SCAN-D4": 2.06, "B2GP-PLYP-D3(BJ)": 2.21}], "agreement": {"margin": 0.05, "all methods": {"on_each_member's_sign": {"agree": 3, "disagree": 0}, "on_each_pair's_order": {"agree": 3, "disagree": 0}}, "PBE0-D3(BJ) against ωB97M-V": {"on_each_member's_sign": {"agree": 3, "disagree": 0}, "on_each_pair's_order": {"agree": 3, "disagree": 0}, "mean_difference": 0.0833, "mean_absolute_difference_as_percent_of_the_mean_size": 5.6, "mean_absolute_difference_in_changes_between_members_as_percent_of_their_mean_size": 19.3}, "r²SCAN-D4 against ωB97M-V": {"on_each_member's_sign": {"agree": 3, "disagree": 0}, "on_each_pair's_order": {"agree": 3, "disagree": 0}, "mean_difference": 0.14, "mean_absolute_difference_as_percent_of_the_mean_size": 10.3, "mean_absolute_difference_in_changes_between_members_as_percent_of_their_mean_size": 40.3}, "B2GP-PLYP-D3(BJ) against ωB97M-V": {"on_each_member's_sign": {"agree": 3, "disagree": 0}, "on_each_pair's_order": {"agree": 3, "disagree": 0}, "mean_difference": 0.223, "mean_absolute_difference_as_percent_of_the_mean_size": 13.8, "mean_absolute_difference_in_changes_between_members_as_percent_of_their_mean_size": 24.4}}}, {"quantity": "the threshold at 0 K of dissociative ionisation, in eV", "methods_and_checks": ["A threshold is the least energy that an electron has to bring for the parts at rest, with no barrier or resonance calculated, and a negative one means that the step gives out energy. Single points in PySCF, in a triple-zeta basis with diffuse functions (quadruple zeta for CCSD(T)), on ωB97X-D3(BJ) structures, with a shared spin–orbit shift and, unless the value is vertical, zero-point energy. A member may never have been made. Each ion has the lowest form that any start reached. Other isomers weren't searched for, and may lie lower. The check that follows covers only the members that are marked as within it. On 16 measured thresholds of dissociative ionisation (of halomethanes, three hydrides and three carbonyls), ωB97M-V is off by a mean of 0.25 eV (2.1%), which passes the limit of 3% that was set beforehand, as do its trends."], "members": [{"member": "e⁻ + Ti(OMe)3(SMe) → Ti(OMe)3⁺ + SMe + 2 e⁻", "ωB97M-V": 9.48, "PBE0-D3(BJ)": 9.45, "r²SCAN-D4": 9.46, "B2GP-PLYP-D3(BJ)": 9.46}, {"member": "e⁻ + Zr(OMe)3(SMe) → Zr(OMe)3⁺ + SMe + 2 e⁻", "ωB97M-V": 9.5, "PBE0-D3(BJ)": 9.44, "r²SCAN-D4": 9.41, "B2GP-PLYP-D3(BJ)": 9.53}, {"member": "e⁻ + Hf(OMe)3(SMe) → Hf(OMe)3⁺ + SMe + 2 e⁻", "ωB97M-V": 9.83, "PBE0-D3(BJ)": 9.75, "r²SCAN-D4": 9.75, "B2GP-PLYP-D3(BJ)": 9.83}], "agreement": {"margin": 0.05, "all methods": {"on_each_member's_sign": {"agree": 3, "disagree": 0}, "on_each_pair's_order": {"agree": 2, "disagree": 0, "too_close_to_tell": 1}}, "PBE0-D3(BJ) against ωB97M-V": {"on_each_member's_sign": {"agree": 3, "disagree": 0}, "on_each_pair's_order": {"agree": 2, "disagree": 0, "too_close_to_tell": 1}, "mean_difference": -0.0567, "mean_absolute_difference_as_percent_of_the_mean_size": 0.6, "mean_absolute_difference_in_changes_between_members_as_percent_of_their_mean_size": 14.3}, "r²SCAN-D4 against ωB97M-V": {"on_each_member's_sign": {"agree": 3, "disagree": 0}, "on_each_pair's_order": {"agree": 2, "disagree": 0, "too_close_to_tell": 1}, "mean_difference": -0.0633, "mean_absolute_difference_as_percent_of_the_mean_size": 0.7, "mean_absolute_difference_in_changes_between_members_as_percent_of_their_mean_size": 20.0}, "B2GP-PLYP-D3(BJ) against ωB97M-V": {"on_each_member's_sign": {"agree": 3, "disagree": 0}, "on_each_pair's_order": {"agree": 2, "disagree": 0, "too_close_to_tell": 1}, "mean_difference": 0.00333, "mean_absolute_difference_as_percent_of_the_mean_size": 0.2, "mean_absolute_difference_in_changes_between_members_as_percent_of_their_mean_size": 14.3}}}, {"quantity": "the threshold at 0 K of dissociative attachment, with the electron on what remains, in eV", "methods_and_checks": ["A threshold is the least energy that an electron has to bring for the parts at rest, with no barrier or resonance calculated, and a negative one means that the step gives out energy. Single points in PySCF, in a triple-zeta basis with diffuse functions (quadruple zeta for CCSD(T)), on ωB97X-D3(BJ) structures, with a shared spin–orbit shift and, unless the value is vertical, zero-point energy. A member may never have been made. Each ion has the lowest form that any start reached. Other isomers weren't searched for, and may lie lower. Thresholds of attachment aren't checked against measurements."], "members": [{"member": "e⁻ + Ti(OMe)3(SMe) → Ti(OMe)3⁻ + SMe", "ωB97M-V": 2.65, "PBE0-D3(BJ)": 2.91, "r²SCAN-D4": 3.1, "B2GP-PLYP-D3(BJ)": 3.07}, {"member": "e⁻ + Zr(OMe)3(SMe) → Zr(OMe)3⁻ + SMe", "ωB97M-V": 3.37, "PBE0-D3(BJ)": 3.36, "r²SCAN-D4": 3.38, "B2GP-PLYP-D3(BJ)": 3.41}, {"member": "e⁻ + Hf(OMe)3(SMe) → Hf(OMe)3⁻ + SMe", "ωB97M-V": 3.56, "PBE0-D3(BJ)": 3.5, "r²SCAN-D4": 3.54, "B2GP-PLYP-D3(BJ)": 3.57}], "agreement": {"margin": 0.05, "all methods": {"on_each_member's_sign": {"agree": 3, "disagree": 0}, "on_each_pair's_order": {"agree": 3, "disagree": 0}}, "PBE0-D3(BJ) against ωB97M-V": {"on_each_member's_sign": {"agree": 3, "disagree": 0}, "on_each_pair's_order": {"agree": 3, "disagree": 0}, "mean_difference": 0.0633, "mean_absolute_difference_as_percent_of_the_mean_size": 3.4, "mean_absolute_difference_in_changes_between_members_as_percent_of_their_mean_size": 35.2}, "r²SCAN-D4 against ωB97M-V": {"on_each_member's_sign": {"agree": 3, "disagree": 0}, "on_each_pair's_order": {"agree": 3, "disagree": 0}, "mean_difference": 0.147, "mean_absolute_difference_as_percent_of_the_mean_size": 5.0, "mean_absolute_difference_in_changes_between_members_as_percent_of_their_mean_size": 51.6}, "B2GP-PLYP-D3(BJ) against ωB97M-V": {"on_each_member's_sign": {"agree": 3, "disagree": 0}, "on_each_pair's_order": {"agree": 3, "disagree": 0}, "mean_difference": 0.157, "mean_absolute_difference_as_percent_of_the_mean_size": 4.9, "mean_absolute_difference_in_changes_between_members_as_percent_of_their_mean_size": 45.1}}}]}